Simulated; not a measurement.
{"material": "Mo₈P₅ on InGaAs₂(001)", "family": "metallic compounds on III–V and II–VI semiconductors", "design": {"semiconductor": "InGaAs2", "face": "(001)", "contact": "Mo8P5"}, "name": "Mo₈P₅ on InGaAs₂(001)", "semiconductor": "InGaAs2", "semiconductor_face": "(001)", "contact": "Mo8P5", "contact_structure": "relaxed from COD 1527600", "contact_space_group": "Pm", "spin": "none, so any magnetic order is left out", "terminating_element": null, "segregated_element": null, "method": "Periodic cells of alternating semiconductor and contact, each with two interfaces and its own orientation of the contact, which takes the strain. The learned potential PET-MAD chose each cell's endings and arrangement. Our DFT code then relaxed all but the semiconductor's middle in r²SCAN (PAW, 480 eV). A barrier joins r²SCAN's Fermi level to the bulk's HSE06 band edges through the electrostatic potential in that middle, with spin–orbit coupling in the valence edge. It and the interface energy are means of the cell's two interfaces. The interface energy is against the bulk semiconductor and the strained contact, whose strain energy is the learned potential's, at the chemical potentials given, and against the pure element for any added atoms. A relaxation has settled once its forces are under 0.12 eV/Å and the next step promises under 0.03 eV, or once they are under 0.35 eV/Å and two steps have gained under 0.03 eV.", "check_against_measurements": {"summary": "This method failed its comparison with measurements on such contacts. Against 47 published barriers of cleanly laid contacts on III–V crystals, nearly all pure metals and two on an antimony-covered face, it was 0.30 eV off (root mean square), and 0.19 eV too low on average. The difference between two contacts on one crystal was 0.22 eV off, which is worse than the 0.17 eV of predicting none, though the difference between two semiconductors under one metal did beat that. These compounds, the ordered alloys and interface energies are unchecked. So these values are this method's, and aren't known to be a real contact's.", "properties": {}}, "notes": ["arsenic's chemical potential is against its layers as r²SCAN relaxed them, which lie much further apart than in grey arsenic", "every interface is clean and at 0 K; the search lets the outer 3 to 4 Å of each crystal mix, which for a reactive metal can take up most or all of the contact, as that may be only 11 Å thick", "the search is short and can miss the lowest arrangement, and the barriers have no image lowering or band bending", "the k-mesh is shifted to leave out the zone's centre, so states at a band's very edge aren't sampled; a negative barrier means that the Fermi level lies in the band, and its size is rough", "VASP supplied the band edges' small steps from the k-mesh to the true extrema, and the spin–orbit shift", "InGaAs₂ is an ordered crystal, which stands for the alloy with equal parts"], "caution": "Some of these results are doubtful; see the notes after them.", "electron_barrier_eV": -0.01, "hole_barrier_eV": 0.53, "hse06_band_gap_eV": 0.52, "interface_energy_J_per_m2": 1.1, "values_are": "means over the cells", "cells_without_a_result": 0, "barrier_standard_error_eV": 0.07, "barrier_standard_error_is": "from the 0.14 eV by which such a contact's cells usually scatter", "chemical_potentials_against_the_elements_eV": {"In": -0.53, "Ga": -0.53, "As": -0.26, "Mo": -0.42, "P": -0.67}, "cells": [{"contact_face": "(001)", "contact_strains_percent": [2.5, 0.5], "area_angstrom2": 86.3, "formula": "As50Ga25In20Mo48P31", "electron_barrier_eV": -0.07, "hole_barrier_eV": 0.59, "interface_energy_J_per_m2": 1.11, "rough_electron_barriers_at_the_semiconductors_upper_and_lower_faces_from_the_field_in_its_middle_eV": [0.05, -0.19], "k_mesh": [4, 4, 1], "largest_force_eV_per_angstrom": 0.039, "relaxation_settled": true, "thickest_mixed_layer_angstrom": 0.0, "contact_atoms": 79, "contact_atoms_over_3.6_angstrom_from_the_semiconductors": 50, "structure_from_the_learned_potential": {"lattice_angstrom": [[4.154, 8.308, 0.0], [-8.308, 4.154, 0.0], [-1.612, 4.864, 41.481]], "species": ["P", "P", "P", "P", "Mo", "Mo", "Mo", "Mo", "Mo", "Mo", "Mo", "Mo", "P", "P", "P", "P", "Mo", "Mo", "Mo", "Mo", "P", "P", "P", "P", "Mo", "Mo", "Mo", "Mo", "As", "As", "As", "As", "As", "Ga", "Ga", "Ga", "Ga", "Ga", "As", "As", "As", "As", "As", "In", "In", "In", "In", "In", "As", "As", "As", "As", "As", "Ga", "Ga", "Ga", "Ga", "Ga", "As", "As", "As", "As", "As", "In", "In", "In", "In", "In", "As", "As", "As", "As", "As", "Ga", "Ga", "Ga", "Ga", "Ga", "As", "As", "As", "As", "As", "In", "In", "In", "In", "In", "As", "As", "As", "As", "As", "Ga", "Ga", "Ga", "Ga", "Ga", "As", "As", "As", "As", "As", "In", "In", "In", "In", "In", "As", "As", "As", "As", "As", "Ga", "Ga", "Ga", "Ga", "Ga", "As", "As", "As", "As", "As", "P", "P", "P", "Mo", "Mo", "Mo", "Mo", "Mo", "Mo", "Mo", "Mo", "P", "P", "P", "P", "Mo", "Mo", "Mo", "Mo", "Mo", "Mo", "Mo", "Mo", "P", "P", "P", "P", "Mo", "Mo", "Mo", "Mo", "Mo", "Mo", "Mo", "Mo", "P", "P", "P", "P", "P", "P", "P", "P", "Mo", "Mo", "Mo", "Mo", "Mo", "Mo", "Mo", "Mo"], "cartesian_positions_angstrom": [[-8.203, 4.133, -18.25], [-4.985, 5.18, -18.248], [1.154, 7.267, -18.185], [-1.888, 6.236, -18.178], [-2.034, 1.329, -17.823], [-4.094, 7.542, -17.808], [-1.017, 8.654, -17.816], [1.152, 2.26, -17.789], [-6.116, 3.196, -17.346], [-2.916, 4.141, -17.332], [-5.07, 10.36, -17.329], [0.198, 5.102, -17.321], [-2.982, 9.31, -16.675], [-4.008, 2.04, -16.664], [-0.813, 3.015, -16.614], [-6.045, 8.194, -16.584], [-0.224, 0.536, -15.758], [0.997, 7.753, -15.734], [-4.991, 5.81, -15.722], [-2.056, 6.742, -15.707], [-6.308, 3.848, -15.064], [0.025, 5.63, -15.004], [3.037, 6.775, -14.982], [-3.042, 4.692, -14.955], [-2.381, 2.292, -14.938], [-4.407, 8.544, -14.898], [-1.414, 9.733, -14.897], [0.801, 3.298, -14.753], [-0.656, 7.633, -13.731], [-0.496, 1.465, -13.455], [-5.312, 6.531, -13.382], [-3.37, 10.15, -13.176], [-4.029, 2.289, -13.011], [0.134, 3.979, -12.278], [-4.216, 8.266, -11.841], [-4.324, 4.393, -11.825], [-4.097, 12.223, -11.795], [0.021, 8.591, -11.558], [-2.002, 4.25, -10.763], [2.0, 4.206, -10.544], [-2.138, 8.259, -10.413], [2.14, 8.194, -10.42], [-6.278, 4.197, -10.367], [-2.039, 2.172, -9.036], [-2.033, 6.127, -8.906], [-6.257, 6.33, -8.851], [-2.087, 10.366, -8.832], [2.056, 6.163, -8.804], [-4.097, 2.082, -7.34], [-4.134, 6.223, -7.315], [-4.159, 10.38, -7.258], [-0.041, 2.103, -7.306], [-0.02, 6.22, -7.257], [-4.154, 4.154, -5.92], [-4.154, 8.308, -5.92], [0.0, 0.0, -5.92], [0.0, 4.154, -5.92], [0.0, 8.308, -5.92], [-6.231, 4.154, -4.557], [2.077, 4.154, -4.557], [2.077, 8.308, -4.557], [-2.077, 4.154, -4.557], [-2.077, 8.308, -4.557], [-2.077, 10.385, -2.96], [-6.231, 6.231, -2.96], [2.077, 6.231, -2.96], [-2.077, 2.077, -2.96], [-2.077, 6.231, -2.96], [-4.154, 2.077, -1.363], [-4.154, 6.231, -1.363], [-4.154, 10.385, -1.363], [0.0, 2.077, -1.363], [0.0, 6.231, -1.363], [-4.154, 4.154, 0.0], [-4.154, 8.308, 0.0], [0.0, 0.0, 0.0], [0.0, 4.154, 0.0], [0.0, 8.308, 0.0], [-6.231, 4.154, 1.363], [2.077, 4.154, 1.363], [2.077, 8.308, 1.363], [-2.077, 4.154, 1.363], [-2.077, 8.308, 1.363], [-2.077, 10.385, 2.96], [-6.231, 6.231, 2.96], [2.077, 6.231, 2.96], [-2.077, 2.077, 2.96], [-2.077, 6.231, 2.96], [-4.154, 2.077, 4.557], [-4.154, 6.231, 4.557], [-4.154, 10.385, 4.557], [0.0, 2.077, 4.557], [0.0, 6.231, 4.557], [-4.154, 4.154, 5.92], [-4.154, 8.308, 5.92], [0.0, 0.0, 5.92], [0.0, 4.154, 5.92], [0.0, 8.308, 5.92], [-6.232, 4.211, 7.303], [2.045, 4.171, 7.285], [2.084, 8.306, 7.326], [-2.066, 4.138, 7.313], [-2.064, 8.234, 7.242], [-1.942, 10.34, 8.72], [-2.122, 6.215, 8.917], [-6.376, 6.308, 8.932], [-1.974, 2.074, 8.938], [1.997, 6.212, 8.931], [-4.019, 10.265, 10.246], [-4.264, 6.227, 10.454], [-4.118, 2.05, 10.444], [-0.096, 6.261, 10.59], [-0.023, 2.117, 10.746], [-3.935, 12.23, 11.668], [-4.006, 8.299, 11.746], [-4.38, 4.12, 11.744], [0.36, 8.366, 11.884], [-0.291, 4.304, 12.203], [2.219, 5.012, 12.921], [2.44, 7.465, 12.978], [-6.252, 3.681, 13.229], [-2.597, 4.605, 13.242], [-2.573, 8.123, 13.896], [0.427, 9.144, 14.25], [-0.449, 1.854, 14.56], [-5.528, 6.893, 14.6], [0.721, 4.0, 14.981], [-1.584, 10.244, 15.124], [-2.535, 2.91, 15.119], [-4.68, 9.115, 15.155], [-3.45, 6.103, 15.369], [2.46, 8.298, 15.429], [-6.748, 5.046, 15.429], [-0.583, 7.315, 15.468], [1.553, 6.05, 15.93], [-1.354, 4.923, 15.93], [-3.655, 11.128, 15.978], [-4.566, 3.864, 16.001], [-5.749, 7.483, 17.11], [-0.617, 2.299, 17.123], [-2.703, 8.58, 17.196], [0.379, 9.628, 17.215], [0.215, 5.137, 17.702], [-2.874, 4.11, 17.704], [-5.087, 10.343, 17.723], [-6.097, 3.07, 17.72], [-3.663, 6.392, 17.763], [-0.601, 7.449, 17.794], [-6.828, 5.374, 17.799], [2.489, 8.508, 17.826], [-1.201, 9.238, 19.583], [-4.307, 8.197, 19.567], [-2.231, 1.974, 19.586], [0.886, 3.003, 19.569], [1.107, 7.465, 19.582], [-1.971, 6.436, 19.571], [-8.22, 4.364, 19.572], [-5.094, 5.401, 19.553], [-4.336, 3.083, 19.572], [-3.294, 10.354, 19.592], [-1.211, 4.114, 19.615], [1.906, 5.15, 19.625], [-0.589, 7.434, 21.354], [-3.712, 6.42, 21.313], [2.516, 8.492, 21.327], [-6.827, 5.395, 21.321], [-6.06, 3.087, 21.514], [-4.977, 10.361, 21.484], [-2.984, 4.107, 21.484], [0.174, 5.139, 21.475], [0.412, 9.588, 21.95], [-2.67, 8.558, 21.95], [-0.633, 2.354, 21.937], [-5.807, 7.557, 21.936]]}, "structure_relaxed_in_r2scan": {"lattice_angstrom": [[4.154, 8.308, 0.0], [-8.308, 4.154, 0.0], [-1.615, 4.875, 41.481]], "species": ["P", "P", "P", "P", "Mo", "Mo", "Mo", "Mo", "Mo", "Mo", "Mo", "Mo", "P", "P", "P", "P", "Mo", "Mo", "Mo", "Mo", "P", "P", "P", "P", "Mo", "Mo", "Mo", "Mo", "As", "As", "As", "As", "As", "Ga", "Ga", "Ga", "Ga", "Ga", "As", "As", "As", "As", "As", "In", "In", "In", "In", "In", "As", "As", "As", "As", "As", "Ga", "Ga", "Ga", "Ga", "Ga", "As", "As", "As", "As", "As", "In", "In", "In", "In", "In", "As", "As", "As", "As", "As", "Ga", "Ga", "Ga", "Ga", "Ga", "As", "As", "As", "As", "As", "In", "In", "In", "In", "In", "As", "As", "As", "As", "As", "Ga", "Ga", "Ga", "Ga", "Ga", "As", "As", "As", "As", "As", "In", "In", "In", "In", "In", "As", "As", "As", "As", "As", "Ga", "Ga", "Ga", "Ga", "Ga", "As", "As", "As", "As", "As", "P", "P", "P", "Mo", "Mo", "Mo", "Mo", "Mo", "Mo", "Mo", "Mo", "P", "P", "P", "P", "Mo", "Mo", "Mo", "Mo", "Mo", "Mo", "Mo", "Mo", "P", "P", "P", "P", "Mo", "Mo", "Mo", "Mo", "Mo", "Mo", "Mo", "Mo", "P", "P", "P", "P", "P", "P", "P", "P", "Mo", "Mo", "Mo", "Mo", "Mo", "Mo", "Mo", "Mo"], "cartesian_positions_angstrom": [[-8.212, 4.128, -18.233], [-4.977, 5.194, -18.205], [1.143, 7.264, -18.185], [-1.907, 6.236, -18.176], [-2.05, 1.329, -17.823], [-4.112, 7.597, -17.811], [-1.039, 8.664, -17.798], [1.151, 2.273, -17.758], [-6.133, 3.218, -17.296], [-2.92, 4.14, -17.298], [-5.087, 10.401, -17.3], [0.193, 5.077, -17.297], [-2.992, 9.324, -16.656], [-4.022, 2.051, -16.677], [-0.826, 3.023, -16.577], [-6.049, 8.218, -16.568], [-0.205, 0.556, -15.749], [0.922, 7.742, -15.788], [-5.012, 5.819, -15.712], [-2.024, 6.747, -15.758], [-6.307, 3.843, -15.048], [0.028, 5.63, -15.004], [3.005, 6.786, -14.968], [-3.041, 4.696, -14.97], [-2.42, 2.292, -14.942], [-4.431, 8.554, -14.918], [-1.397, 9.727, -14.892], [0.8, 3.319, -14.724], [-0.663, 7.6, -13.725], [-0.526, 1.489, -13.465], [-5.274, 6.561, -13.344], [-3.377, 10.159, -13.138], [-4.044, 2.286, -12.982], [0.201, 4.017, -12.266], [-4.184, 8.312, -11.814], [-4.329, 4.436, -11.87], [-4.107, 12.226, -11.829], [-0.004, 8.594, -11.545], [-1.987, 4.257, -10.777], [2.03, 4.21, -10.505], [-2.134, 8.251, -10.365], [2.136, 8.201, -10.433], [-6.285, 4.196, -10.387], [-2.038, 2.177, -9.054], [-2.023, 6.106, -8.891], [-6.258, 6.307, -8.845], [-2.087, 10.384, -8.831], [2.058, 6.192, -8.79], [-4.092, 2.081, -7.337], [-4.134, 6.219, -7.304], [-4.154, 10.383, -7.246], [-0.048, 2.103, -7.3], [-0.015, 6.218, -7.238], [-4.154, 4.154, -5.92], [-4.154, 8.308, -5.92], [0.0, 0.0, -5.92], [0.0, 4.154, -5.92], [0.0, 8.308, -5.92], [-6.231, 4.154, -4.557], [2.077, 4.154, -4.557], [2.077, 8.308, -4.557], [-2.077, 4.154, -4.557], [-2.077, 8.308, -4.557], [-2.077, 10.385, -2.96], [-6.231, 6.231, -2.96], [2.077, 6.231, -2.96], [-2.077, 2.077, -2.96], [-2.077, 6.231, -2.96], [-4.154, 2.077, -1.363], [-4.154, 6.231, -1.363], [-4.154, 10.385, -1.363], [0.0, 2.077, -1.363], [0.0, 6.231, -1.363], [-4.154, 4.154, 0.0], [-4.154, 8.308, 0.0], [0.0, 0.0, 0.0], [0.0, 4.154, 0.0], [0.0, 8.308, 0.0], [-6.231, 4.154, 1.363], [2.077, 4.154, 1.363], [2.077, 8.308, 1.363], [-2.077, 4.154, 1.363], [-2.077, 8.308, 1.363], [-2.077, 10.385, 2.96], [-6.231, 6.231, 2.96], [2.077, 6.231, 2.96], [-2.077, 2.077, 2.96], [-2.077, 6.231, 2.96], [-4.154, 2.077, 4.557], [-4.154, 6.231, 4.557], [-4.154, 10.385, 4.557], [0.0, 2.077, 4.557], [0.0, 6.231, 4.557], [-4.154, 4.154, 5.92], [-4.154, 8.308, 5.92], [0.0, 0.0, 5.92], [0.0, 4.154, 5.92], [0.0, 8.308, 5.92], [-6.233, 4.22, 7.288], [2.046, 4.178, 7.274], [2.084, 8.306, 7.318], [-2.065, 4.13, 7.296], [-2.063, 8.234, 7.23], [-1.929, 10.346, 8.709], [-2.098, 6.205, 8.903], [-6.401, 6.314, 8.926], [-1.986, 2.074, 8.945], [2.007, 6.215, 8.936], [-4.004, 10.286, 10.236], [-4.258, 6.224, 10.396], [-4.128, 2.036, 10.447], [-0.086, 6.257, 10.598], [-0.034, 2.136, 10.741], [-3.952, 12.265, 11.677], [-3.97, 8.286, 11.712], [-4.39, 4.136, 11.707], [0.346, 8.351, 11.922], [-0.28, 4.337, 12.258], [2.283, 4.997, 12.896], [2.449, 7.463, 12.987], [-6.246, 3.688, 13.19], [-2.619, 4.626, 13.204], [-2.564, 8.148, 13.856], [0.41, 9.22, 14.199], [-0.438, 1.893, 14.627], [-5.572, 6.908, 14.61], [0.693, 4.066, 14.918], [-1.614, 10.278, 15.11], [-2.541, 2.982, 15.114], [-4.652, 9.093, 15.147], [-3.493, 6.133, 15.373], [2.426, 8.356, 15.432], [-6.736, 5.015, 15.422], [-0.601, 7.401, 15.483], [1.515, 6.095, 15.899], [-1.351, 4.998, 15.918], [-3.692, 11.145, 15.968], [-4.565, 3.864, 16.038], [-5.746, 7.472, 17.06], [-0.574, 2.298, 17.107], [-2.727, 8.555, 17.179], [0.373, 9.638, 17.179], [0.202, 5.152, 17.686], [-2.867, 4.139, 17.694], [-5.103, 10.357, 17.695], [-6.125, 3.076, 17.71], [-3.685, 6.4, 17.794], [-0.614, 7.478, 17.804], [-6.833, 5.385, 17.793], [2.478, 8.531, 17.837], [-1.228, 9.275, 19.567], [-4.334, 8.227, 19.569], [-2.221, 2.009, 19.568], [0.882, 3.041, 19.57], [1.068, 7.472, 19.575], [-1.936, 6.454, 19.575], [-8.2, 4.379, 19.572], [-5.143, 5.378, 19.557], [-4.348, 3.101, 19.561], [-3.322, 10.38, 19.596], [-1.205, 4.149, 19.629], [1.885, 5.182, 19.632], [-0.594, 7.434, 21.361], [-3.714, 6.415, 21.29], [2.507, 8.506, 21.302], [-6.837, 5.407, 21.328], [-6.069, 3.074, 21.552], [-5.007, 10.353, 21.508], [-2.98, 4.098, 21.485], [0.19, 5.142, 21.505], [0.376, 9.58, 21.905], [-2.662, 8.556, 21.909], [-0.66, 2.342, 21.906], [-5.775, 7.542, 21.906]]}}, {"contact_face": "(001)", "contact_strains_percent": [2.5, 0.5], "area_angstrom2": 86.3, "formula": "As50Ga24In21Mo72P46", "electron_barrier_eV": 0.13, "hole_barrier_eV": 0.39, "interface_energy_J_per_m2": 1.15, "rough_electron_barriers_at_the_semiconductors_upper_and_lower_faces_from_the_field_in_its_middle_eV": [0.22, 0.04], "k_mesh": [4, 4, 1], "largest_force_eV_per_angstrom": 0.075, "relaxation_settled": true, "thickest_mixed_layer_angstrom": 0.0, "contact_atoms": 118, "contact_atoms_over_3.6_angstrom_from_the_semiconductors": 87, "structure_from_the_learned_potential": {"lattice_angstrom": [[4.154, 8.308, 0.0], [-8.308, 4.154, 0.0], [-1.499, 5.472, 48.041]], "species": ["Mo", "Mo", "Mo", "Mo", "Mo", "Mo", "Mo", "Mo", "P", "P", "P", "P", "Mo", "Mo", "Mo", "Mo", "Mo", "Mo", "Mo", "Mo", "P", "P", "P", "As", "As", "As", "As", "As", "Ga", "Ga", "Ga", "Ga", "Ga", "As", "As", "As", "As", "As", "In", "In", "In", "In", "In", "As", "As", "As", "As", "As", "Ga", "Ga", "Ga", "Ga", "Ga", "As", "As", "As", "As", "As", "In", "In", "In", "In", "In", "As", "As", "As", "As", "As", "Ga", "Ga", "Ga", "Ga", "Ga", "As", "As", "As", "As", "As", "In", "In", "In", "In", "In", "As", "As", "As", "As", "As", "Ga", "Ga", "Ga", "Ga", "Ga", "As", "As", "As", "As", "As", "In", "In", "In", "In", "In", "As", "As", "As", "As", "As", "Ga", "Ga", "Ga", "Ga", "In", "As", "As", "As", "As", "As", "P", "P", "Mo", "P", "Mo", "Mo", "Mo", "Mo", "Mo", "Mo", "Mo", "P", "P", "P", "P", "Mo", "Mo", "Mo", "Mo", "Mo", "Mo", "Mo", "Mo", "P", "P", "P", "P", "Mo", "Mo", "Mo", "Mo", "Mo", "Mo", "Mo", "Mo", "P", "P", "P", "P", "P", "P", "P", "P", "Mo", "Mo", "Mo", "Mo", "Mo", "Mo", "Mo", "Mo", "P", "P", "P", "P", "Mo", "Mo", "Mo", "Mo", "Mo", "Mo", "Mo", "Mo", "P", "P", "P", "P", "Mo", "Mo", "Mo", "Mo", "Mo", "Mo", "Mo", "Mo", "P", "P", "P", "P", "Mo", "Mo", "Mo", "Mo", "Mo", "Mo", "Mo", "Mo", "P", "P", "P", "P", "P", "P", "P", "P"], "cartesian_positions_angstrom": [[-1.074, 6.103, -17.716], [-2.113, 9.247, -17.705], [-0.035, 2.866, -17.69], [-7.314, 3.94, -17.68], [-2.829, 3.779, -17.225], [-3.88, 6.862, -17.198], [2.298, 8.938, -17.133], [-4.978, 9.9, -17.111], [-0.276, 4.57, -15.982], [-1.327, 7.816, -15.953], [-7.53, 5.502, -15.896], [-2.245, 10.913, -15.899], [-5.126, 4.745, -15.47], [0.905, 6.763, -15.438], [0.006, 10.01, -15.426], [-6.34, 7.601, -15.37], [-3.354, 8.835, -15.146], [-1.24, 2.543, -15.117], [-2.207, 5.741, -15.119], [-4.309, 11.731, -14.969], [-5.573, 9.682, -14.603], [1.867, 8.764, -14.567], [-3.307, 3.73, -14.24], [-4.327, 6.727, -13.897], [0.457, 2.603, -13.236], [-0.457, 6.261, -13.23], [-0.839, 10.025, -12.971], [-3.29, 10.253, -12.912], [-8.154, 4.452, -12.198], [-4.085, 3.792, -11.884], [-0.025, 4.389, -11.742], [-4.155, 8.155, -11.755], [-0.225, 8.091, -11.659], [2.123, 8.336, -10.734], [-6.189, 4.254, -10.589], [-2.096, 4.121, -10.44], [2.086, 4.267, -10.457], [-2.196, 8.173, -10.244], [-2.09, 10.468, -8.934], [-2.074, 1.98, -8.934], [2.162, 6.377, -8.931], [-6.24, 6.28, -8.918], [-2.116, 6.099, -8.715], [-4.155, 2.07, -7.325], [-4.224, 6.22, -7.239], [-4.128, 10.42, -7.284], [-0.006, 2.065, -7.311], [0.066, 6.232, -7.301], [-4.154, 4.154, -5.92], [-4.154, 8.308, -5.92], [0.0, 0.0, -5.92], [0.0, 4.154, -5.92], [0.0, 8.308, -5.92], [-6.231, 4.154, -4.557], [2.077, 4.154, -4.557], [2.077, 8.308, -4.557], [-2.077, 4.154, -4.557], [-2.077, 8.308, -4.557], [-2.077, 10.385, -2.96], [-6.231, 6.231, -2.96], [2.077, 6.231, -2.96], [-2.077, 2.077, -2.96], [-2.077, 6.231, -2.96], [-4.154, 2.077, -1.363], [-4.154, 6.231, -1.363], [-4.154, 10.385, -1.363], [0.0, 2.077, -1.363], [0.0, 6.231, -1.363], [-4.154, 4.154, 0.0], [-4.154, 8.308, 0.0], [0.0, 0.0, 0.0], [0.0, 4.154, 0.0], [0.0, 8.308, 0.0], [-6.231, 4.154, 1.363], [2.077, 4.154, 1.363], [2.077, 8.308, 1.363], [-2.077, 4.154, 1.363], [-2.077, 8.308, 1.363], [-2.077, 10.385, 2.96], [-6.231, 6.231, 2.96], [2.077, 6.231, 2.96], [-2.077, 2.077, 2.96], [-2.077, 6.231, 2.96], [-4.154, 2.077, 4.557], [-4.154, 6.231, 4.557], [-4.154, 10.385, 4.557], [0.0, 2.077, 4.557], [0.0, 6.231, 4.557], [-4.154, 4.154, 5.92], [-4.154, 8.308, 5.92], [0.0, 0.0, 5.92], [0.0, 4.154, 5.92], [0.0, 8.308, 5.92], [-6.211, 4.16, 7.27], [2.095, 4.127, 7.315], [2.068, 8.332, 7.28], [-2.092, 4.126, 7.272], [-2.088, 8.308, 7.314], [-2.182, 6.185, 8.864], [2.077, 6.253, 8.852], [-2.031, 10.422, 8.887], [-2.105, 2.084, 8.915], [-6.167, 6.184, 8.928], [-0.058, 6.097, 10.373], [-4.138, 10.599, 10.443], [0.014, 2.039, 10.463], [-0.005, 10.367, 10.553], [-4.138, 6.171, 10.624], [-4.131, 8.457, 11.572], [-0.048, 8.157, 11.655], [0.24, 4.094, 11.776], [-0.166, 0.129, 12.002], [-4.143, 4.019, 12.487], [-2.155, 8.362, 12.978], [-6.009, 8.514, 13.073], [1.828, 8.018, 13.18], [-1.467, 3.491, 13.479], [-7.066, 4.884, 14.064], [-1.617, 10.046, 14.469], [-0.515, 6.759, 14.93], [1.803, 6.109, 14.971], [0.38, 4.15, 15.046], [-5.895, 7.074, 15.243], [-4.88, 3.908, 15.262], [0.564, 8.952, 15.296], [-0.542, 1.983, 15.61], [-2.428, 8.05, 15.635], [-1.778, 4.902, 15.692], [-3.429, 11.182, 15.663], [-3.926, 5.964, 16.055], [-4.676, 9.064, 16.031], [2.659, 8.06, 16.106], [-2.904, 2.774, 16.167], [-0.163, 7.132, 17.379], [-1.16, 10.286, 17.386], [-6.356, 5.079, 17.393], [0.891, 3.977, 17.437], [2.706, 6.35, 17.818], [-4.617, 7.438, 17.846], [1.646, 9.398, 17.886], [-3.627, 4.324, 17.913], [-0.237, 1.905, 17.973], [-3.32, 11.278, 17.981], [-1.295, 5.026, 18.026], [-2.291, 8.175, 18.004], [-0.507, 8.729, 19.779], [-5.728, 3.557, 19.777], [-6.76, 6.694, 19.782], [0.513, 5.634, 19.78], [-2.308, 6.462, 19.772], [-3.327, 9.553, 19.754], [-0.208, 0.196, 19.749], [-1.254, 3.287, 19.763], [1.643, 7.709, 19.74], [-3.569, 2.532, 19.74], [-4.621, 5.686, 19.765], [-5.638, 8.795, 19.739], [-2.334, 8.163, 21.529], [-3.367, 11.266, 21.526], [-0.251, 1.908, 21.524], [-1.291, 5.034, 21.513], [1.604, 9.457, 21.66], [-3.591, 4.268, 21.651], [-4.632, 7.393, 21.668], [2.645, 6.346, 21.668], [-0.185, 7.15, 22.13], [-1.216, 10.256, 22.131], [-6.408, 5.062, 22.132], [0.859, 4.017, 22.13], [2.354, 7.982, 23.44], [-2.839, 2.786, 23.432], [-3.877, 5.902, 23.435], [-4.916, 9.022, 23.447], [-0.51, 1.829, 23.872], [-1.553, 4.948, 23.866], [-2.59, 8.07, 23.874], [-3.622, 11.183, 23.875], [0.299, 9.034, 24.316], [-4.888, 3.833, 24.318], [-5.93, 6.945, 24.312], [1.335, 5.916, 24.311], [-0.809, 6.93, 24.92], [-1.847, 10.046, 24.937], [-7.034, 4.846, 24.934], [0.235, 3.811, 24.913], [2.848, 8.153, 26.02], [-2.342, 2.955, 26.028], [-3.38, 6.066, 26.022], [-4.421, 9.191, 26.014], [0.495, 2.174, 26.667], [-0.544, 5.283, 26.653], [-1.582, 8.4, 26.671], [-2.617, 11.516, 26.688], [0.734, 9.167, 26.676], [-4.457, 3.973, 26.684], [-5.497, 7.103, 26.667], [1.772, 6.06, 26.664], [-1.639, 1.468, 28.451], [-2.678, 4.564, 28.44], [-3.697, 7.672, 28.429], [-4.746, 10.816, 28.442], [0.781, 7.446, 28.474], [-0.25, 10.544, 28.49], [-5.452, 5.403, 28.47], [1.816, 4.363, 28.462], [-7.796, 4.623, 28.532], [-0.531, 3.567, 28.503], [-1.558, 6.653, 28.516], [-2.593, 9.777, 28.559], [0.743, 9.129, 30.282], [-4.427, 3.994, 30.23], [-5.452, 7.142, 30.218], [1.801, 6.073, 30.244]]}, "structure_relaxed_in_r2scan": {"lattice_angstrom": [[4.154, 8.308, 0.0], [-8.308, 4.154, 0.0], [-1.572, 5.438, 48.092]], "species": ["Mo", "Mo", "Mo", "Mo", "Mo", "Mo", "Mo", "Mo", "P", "P", "P", "P", "Mo", "Mo", "Mo", "Mo", "Mo", "Mo", "Mo", "Mo", "P", "P", "P", "As", "As", "As", "As", "As", "Ga", "Ga", "Ga", "Ga", "Ga", "As", "As", "As", "As", "As", "In", "In", "In", "In", "In", "As", "As", "As", "As", "As", "Ga", "Ga", "Ga", "Ga", "Ga", "As", "As", "As", "As", "As", "In", "In", "In", "In", "In", "As", "As", "As", "As", "As", "Ga", "Ga", "Ga", "Ga", "Ga", "As", "As", "As", "As", "As", "In", "In", "In", "In", "In", "As", "As", "As", "As", "As", "Ga", "Ga", "Ga", "Ga", "Ga", "As", "As", "As", "As", "As", "In", "In", "In", "In", "In", "As", "As", "As", "As", "As", "Ga", "Ga", "Ga", "Ga", "In", "As", "As", "As", "As", "As", "P", "P", "Mo", "P", "Mo", "Mo", "Mo", "Mo", "Mo", "Mo", "Mo", "P", "P", "P", "P", "Mo", "Mo", "Mo", "Mo", "Mo", "Mo", "Mo", "Mo", "P", "P", "P", "P", "Mo", "Mo", "Mo", "Mo", "Mo", "Mo", "Mo", "Mo", "P", "P", "P", "P", "P", "P", "P", "P", "Mo", "Mo", "Mo", "Mo", "Mo", "Mo", "Mo", "Mo", "P", "P", "P", "P", "Mo", "Mo", "Mo", "Mo", "Mo", "Mo", "Mo", "Mo", "P", "P", "P", "P", "Mo", "Mo", "Mo", "Mo", "Mo", "Mo", "Mo", "Mo", "P", "P", "P", "P", "Mo", "Mo", "Mo", "Mo", "Mo", "Mo", "Mo", "Mo", "P", "P", "P", "P", "P", "P", "P", "P"], "cartesian_positions_angstrom": [[-1.072, 6.123, -17.726], [-2.115, 9.25, -17.683], [-0.022, 2.861, -17.678], [-7.296, 3.95, -17.69], [-2.825, 3.756, -17.187], [-3.916, 6.888, -17.19], [2.282, 8.898, -17.122], [-4.999, 9.89, -17.07], [-0.29, 4.564, -16.025], [-1.321, 7.848, -15.948], [-7.46, 5.494, -15.902], [-2.216, 10.941, -15.883], [-5.059, 4.751, -15.508], [0.865, 6.735, -15.455], [0.051, 10.036, -15.428], [-6.323, 7.645, -15.373], [-3.392, 8.784, -15.146], [-1.185, 2.542, -15.108], [-2.18, 5.767, -15.114], [-4.251, 11.754, -14.92], [-5.567, 9.727, -14.605], [1.892, 8.741, -14.632], [-3.251, 3.748, -14.204], [-4.317, 6.7, -13.853], [0.466, 2.619, -13.202], [-0.453, 6.257, -13.202], [-0.831, 10.02, -12.98], [-3.295, 10.184, -12.902], [-8.13, 4.429, -12.251], [-4.108, 3.813, -11.914], [-0.015, 4.4, -11.712], [-4.166, 8.136, -11.715], [-0.186, 8.108, -11.672], [2.143, 8.344, -10.738], [-6.204, 4.243, -10.596], [-2.113, 4.133, -10.451], [2.076, 4.262, -10.404], [-2.17, 8.16, -10.24], [-2.089, 10.458, -8.934], [-2.076, 1.99, -8.944], [2.164, 6.4, -8.922], [-6.255, 6.258, -8.903], [-2.116, 6.087, -8.707], [-4.153, 2.071, -7.321], [-4.228, 6.218, -7.233], [-4.126, 10.417, -7.277], [-0.021, 2.066, -7.3], [0.067, 6.233, -7.292], [-4.154, 4.154, -5.92], [-4.154, 8.308, -5.92], [0.0, 0.0, -5.92], [0.0, 4.154, -5.92], [0.0, 8.308, -5.92], [-6.231, 4.154, -4.557], [2.077, 4.154, -4.557], [2.077, 8.308, -4.557], [-2.077, 4.154, -4.557], [-2.077, 8.308, -4.557], [-2.077, 10.385, -2.96], [-6.231, 6.231, -2.96], [2.077, 6.231, -2.96], [-2.077, 2.077, -2.96], [-2.077, 6.231, -2.96], [-4.154, 2.077, -1.363], [-4.154, 6.231, -1.363], [-4.154, 10.385, -1.363], [0.0, 2.077, -1.363], [0.0, 6.231, -1.363], [-4.154, 4.154, 0.0], [-4.154, 8.308, 0.0], [0.0, 0.0, 0.0], [0.0, 4.154, 0.0], [0.0, 8.308, 0.0], [-6.231, 4.154, 1.363], [2.077, 4.154, 1.363], [2.077, 8.308, 1.363], [-2.077, 4.154, 1.363], [-2.077, 8.308, 1.363], [-2.077, 10.385, 2.96], [-6.231, 6.231, 2.96], [2.077, 6.231, 2.96], [-2.077, 2.077, 2.96], [-2.077, 6.231, 2.96], [-4.154, 2.077, 4.557], [-4.154, 6.231, 4.557], [-4.154, 10.385, 4.557], [0.0, 2.077, 4.557], [0.0, 6.231, 4.557], [-4.154, 4.154, 5.92], [-4.154, 8.308, 5.92], [0.0, 0.0, 5.92], [0.0, 4.154, 5.92], [0.0, 8.308, 5.92], [-6.21, 4.169, 7.257], [2.094, 4.136, 7.303], [2.068, 8.344, 7.271], [-2.088, 4.131, 7.259], [-2.082, 8.32, 7.306], [-2.162, 6.192, 8.85], [2.074, 6.262, 8.841], [-2.009, 10.436, 8.88], [-2.091, 2.096, 8.913], [-6.155, 6.194, 8.914], [-0.048, 6.108, 10.373], [-4.131, 10.636, 10.408], [0.036, 2.055, 10.457], [0.019, 10.41, 10.556], [-4.12, 6.208, 10.602], [-4.116, 8.497, 11.536], [-0.014, 8.187, 11.638], [0.286, 4.105, 11.784], [-0.142, 0.134, 12.02], [-4.101, 4.099, 12.496], [-2.129, 8.437, 12.922], [-5.961, 8.526, 13.054], [1.838, 8.065, 13.178], [-1.388, 3.435, 13.509], [-7.058, 4.883, 14.084], [-1.639, 10.049, 14.47], [-0.553, 6.751, 14.946], [1.762, 6.111, 14.944], [0.364, 4.114, 15.05], [-5.878, 7.088, 15.224], [-4.878, 3.892, 15.242], [0.559, 8.942, 15.313], [-0.54, 1.902, 15.631], [-2.457, 8.076, 15.629], [-1.815, 4.861, 15.698], [-3.43, 11.22, 15.699], [-3.935, 5.966, 16.087], [-4.7, 9.094, 16.045], [2.629, 8.03, 16.135], [-2.936, 2.737, 16.208], [-0.211, 7.085, 17.363], [-1.189, 10.224, 17.4], [-6.431, 5.131, 17.382], [0.821, 3.978, 17.412], [2.674, 6.331, 17.83], [-4.662, 7.441, 17.847], [1.616, 9.377, 17.911], [-3.664, 4.31, 17.913], [-0.271, 1.91, 18.012], [-3.323, 11.285, 18.015], [-1.322, 5.009, 18.018], [-2.305, 8.14, 18.014], [-0.495, 8.691, 19.772], [-5.729, 3.561, 19.771], [-6.752, 6.729, 19.772], [0.544, 5.635, 19.799], [-2.314, 6.427, 19.784], [-3.319, 9.541, 19.754], [-0.21, 0.193, 19.769], [-1.287, 3.303, 19.777], [1.666, 7.703, 19.811], [-3.577, 2.526, 19.803], [-4.618, 5.683, 19.824], [-5.618, 8.805, 19.787], [-2.325, 8.142, 21.514], [-3.357, 11.261, 21.51], [-0.25, 1.923, 21.514], [-1.299, 5.027, 21.526], [1.61, 9.451, 21.709], [-3.59, 4.257, 21.704], [-4.635, 7.401, 21.719], [2.652, 6.329, 21.731], [-0.18, 7.115, 22.126], [-1.213, 10.234, 22.092], [-6.412, 5.073, 22.089], [0.842, 4.025, 22.133], [2.369, 7.972, 23.52], [-2.823, 2.777, 23.513], [-3.872, 5.913, 23.511], [-4.9, 9.024, 23.535], [-0.467, 1.825, 23.865], [-1.535, 4.954, 23.874], [-2.542, 8.082, 23.865], [-3.562, 11.194, 23.861], [0.278, 9.026, 24.353], [-4.886, 3.826, 24.364], [-5.952, 6.926, 24.35], [1.301, 5.899, 24.353], [-0.809, 6.923, 24.952], [-1.84, 10.044, 24.96], [-7.027, 4.84, 24.956], [0.229, 3.805, 24.935], [2.812, 8.143, 26.03], [-2.369, 2.906, 26.049], [-3.421, 6.072, 26.045], [-4.45, 9.158, 26.036], [0.448, 2.154, 26.666], [-0.582, 5.258, 26.676], [-1.633, 8.374, 26.676], [-2.659, 11.499, 26.683], [0.712, 9.154, 26.706], [-4.469, 3.964, 26.728], [-5.515, 7.083, 26.697], [1.759, 6.055, 26.718], [-1.654, 1.447, 28.521], [-2.703, 4.547, 28.506], [-3.722, 7.666, 28.513], [-4.776, 10.82, 28.513], [0.724, 7.454, 28.517], [-0.298, 10.506, 28.527], [-5.505, 5.399, 28.51], [1.786, 4.306, 28.504], [-7.812, 4.616, 28.537], [-0.553, 3.54, 28.508], [-1.588, 6.642, 28.526], [-2.625, 9.771, 28.568], [0.668, 9.116, 30.319], [-4.495, 3.963, 30.253], [-5.513, 7.11, 30.266], [1.757, 6.043, 30.248]]}}, {"contact_face": "(10-1)", "contact_strains_percent": [-2.2, -3.3], "area_angstrom2": 86.3, "formula": "As51Ga25In20Mo60P39", "electron_barrier_eV": -0.15, "hole_barrier_eV": 0.67, "interface_energy_J_per_m2": 1.03, "rough_electron_barriers_at_the_semiconductors_upper_and_lower_faces_from_the_field_in_its_middle_eV": [-0.22, -0.08], "k_mesh": [4, 4, 1], "largest_force_eV_per_angstrom": 0.086, "relaxation_settled": true, "thickest_mixed_layer_angstrom": 0.0, "contact_atoms": 99, "contact_atoms_over_3.6_angstrom_from_the_semiconductors": 71, "structure_from_the_learned_potential": {"lattice_angstrom": [[4.154, 8.308, 0.0], [-8.308, 4.154, 0.0], [5.22, 0.537, 44.112]], "species": ["Mo", "Mo", "Mo", "Mo", "Mo", "Mo", "P", "P", "P", "Mo", "Mo", "Mo", "P", "P", "P", "P", "P", "P", "Mo", "Mo", "Mo", "Mo", "Mo", "Mo", "As", "As", "As", "As", "Ga", "As", "As", "Ga", "Ga", "Ga", "Ga", "As", "As", "As", "As", "As", "In", "In", "In", "In", "In", "As", "As", "As", "As", "As", "Ga", "Ga", "Ga", "Ga", "Ga", "As", "As", "As", "As", "As", "In", "In", "In", "In", "In", "As", "As", "As", "As", "As", "Ga", "Ga", "Ga", "Ga", "Ga", "As", "As", "As", "As", "As", "In", "In", "In", "In", "In", "As", "As", "As", "As", "As", "Ga", "Ga", "Ga", "Ga", "Ga", "As", "As", "As", "As", "As", "In", "In", "In", "In", "In", "As", "As", "As", "As", "As", "Ga", "Ga", "Ga", "Ga", "As", "Ga", "As", "As", "As", "As", "P", "P", "P", "Mo", "Mo", "Mo", "Mo", "Mo", "P", "P", "Mo", "P", "P", "P", "P", "Mo", "Mo", "Mo", "Mo", "Mo", "Mo", "P", "P", "P", "Mo", "Mo", "Mo", "P", "P", "P", "Mo", "Mo", "Mo", "Mo", "Mo", "Mo", "Mo", "Mo", "Mo", "Mo", "Mo", "Mo", "P", "P", "P", "Mo", "Mo", "Mo", "P", "P", "P", "P", "P", "P", "Mo", "Mo", "Mo", "Mo", "Mo", "Mo", "P", "P", "P", "Mo", "Mo", "Mo", "P", "P", "P", "Mo", "Mo", "Mo", "Mo", "Mo", "Mo"], "cartesian_positions_angstrom": [[-1.272, 2.741, -17.394], [-6.748, 5.474, -17.374], [-4.003, 4.122, -17.302], [1.238, 4.208, -17.172], [-1.545, 5.612, -17.158], [-4.269, 6.962, -17.123], [1.845, 8.928, -17.082], [-3.66, 11.683, -17.058], [-0.922, 10.316, -17.018], [2.557, 6.831, -16.093], [-0.236, 8.217, -16.028], [-3.004, 9.6, -15.983], [0.108, 1.971, -15.648], [0.36, 5.933, -15.632], [-5.179, 8.692, -15.599], [-2.644, 3.346, -15.453], [-5.428, 4.748, -15.446], [-2.389, 7.334, -15.523], [-1.976, 1.123, -14.769], [-7.651, 3.946, -14.68], [-6.189, 6.812, -14.681], [-4.815, 2.554, -14.649], [-0.533, 4.018, -14.676], [-3.293, 5.435, -14.629], [2.58, 7.135, -13.649], [0.063, 8.743, -13.588], [-2.81, 10.047, -13.509], [0.072, 2.023, -12.99], [1.529, 4.623, -12.954], [-4.596, 6.488, -12.746], [-1.323, 5.384, -12.637], [-4.443, 3.944, -12.254], [-4.164, 12.331, -11.793], [-3.771, 8.491, -11.666], [-0.157, 7.529, -11.556], [-2.416, 4.194, -10.731], [-6.03, 8.552, -10.563], [-6.239, 4.068, -10.511], [2.022, 8.213, -10.471], [-1.952, 8.258, -10.146], [-6.235, 6.303, -9.086], [-2.017, 2.12, -9.044], [-2.22, 6.044, -8.816], [-1.995, 10.469, -8.745], [2.081, 6.267, -8.76], [-4.025, 2.106, -7.287], [-4.279, 6.224, -7.277], [-4.125, 10.384, -7.241], [0.03, 2.103, -7.384], [-0.062, 6.198, -7.286], [-4.154, 4.154, -5.92], [-4.154, 8.308, -5.92], [0.0, 0.0, -5.92], [0.0, 4.154, -5.92], [0.0, 8.308, -5.92], [-6.231, 4.154, -4.557], [2.077, 4.154, -4.557], [2.077, 8.308, -4.557], [-2.077, 4.154, -4.557], [-2.077, 8.308, -4.557], [-2.077, 10.385, -2.96], [-6.231, 6.231, -2.96], [2.077, 6.231, -2.96], [-2.077, 2.077, -2.96], [-2.077, 6.231, -2.96], [-4.154, 2.077, -1.363], [-4.154, 6.231, -1.363], [-4.154, 10.385, -1.363], [0.0, 2.077, -1.363], [0.0, 6.231, -1.363], [-4.154, 4.154, 0.0], [-4.154, 8.308, 0.0], [0.0, 0.0, 0.0], [0.0, 4.154, 0.0], [0.0, 8.308, 0.0], [-6.231, 4.154, 1.363], [2.077, 4.154, 1.363], [2.077, 8.308, 1.363], [-2.077, 4.154, 1.363], [-2.077, 8.308, 1.363], [-2.077, 10.385, 2.96], [-6.231, 6.231, 2.96], [2.077, 6.231, 2.96], [-2.077, 2.077, 2.96], [-2.077, 6.231, 2.96], [-4.154, 2.077, 4.557], [-4.154, 6.231, 4.557], [-4.154, 10.385, 4.557], [0.0, 2.077, 4.557], [0.0, 6.231, 4.557], [-4.154, 4.154, 5.92], [-4.154, 8.308, 5.92], [0.0, 0.0, 5.92], [0.0, 4.154, 5.92], [0.0, 8.308, 5.92], [-6.268, 4.083, 7.291], [2.055, 4.205, 7.297], [2.109, 8.346, 7.315], [-2.055, 4.089, 7.312], [-2.067, 8.331, 7.282], [-6.407, 6.21, 8.764], [-1.909, 6.222, 8.799], [2.186, 6.288, 8.907], [-2.064, 10.352, 8.955], [-2.074, 2.053, 9.011], [-4.194, 6.098, 10.044], [0.127, 6.5, 10.488], [-0.027, 10.243, 10.612], [-4.126, 10.162, 10.609], [0.009, 2.342, 10.621], [-4.212, 4.182, 11.479], [-4.314, 7.915, 11.576], [0.233, 4.485, 11.787], [-0.433, 8.297, 12.109], [-2.147, 4.676, 12.696], [-4.139, 11.342, 12.79], [-0.419, 1.461, 12.973], [-2.5, 7.131, 13.032], [-5.992, 4.207, 13.128], [-6.112, 8.076, 13.163], [-0.301, 8.248, 14.518], [-3.328, 9.686, 14.544], [2.357, 6.839, 14.561], [-1.187, 3.279, 14.625], [-4.012, 4.656, 14.611], [-6.75, 6.09, 14.662], [-2.426, 7.661, 15.558], [-5.364, 8.912, 15.621], [-2.089, 1.489, 15.77], [-4.878, 2.868, 15.784], [0.311, 6.295, 15.74], [-7.658, 4.232, 15.842], [-4.662, 6.568, 15.82], [-1.92, 5.263, 15.873], [0.7, 3.882, 15.89], [-0.018, 9.111, 16.74], [-2.816, 10.427, 16.754], [2.741, 7.703, 16.774], [-2.878, 3.408, 17.114], [-5.652, 4.769, 17.153], [-0.111, 1.994, 17.184], [-4.894, 9.778, 17.955], [0.664, 7.025, 17.943], [-2.079, 8.413, 17.946], [1.18, 4.576, 18.18], [-1.596, 5.982, 18.177], [-4.338, 7.375, 18.116], [-6.504, 6.498, 18.571], [-0.997, 3.726, 18.575], [-3.748, 5.115, 18.563], [-7.759, 4.004, 18.961], [-2.228, 1.238, 18.951], [-4.99, 2.624, 18.949], [2.272, 6.788, 19.639], [-0.484, 8.173, 19.64], [-3.26, 9.551, 19.642], [0.187, 2.596, 20.308], [-2.588, 3.993, 20.32], [-5.343, 5.374, 20.313], [-5.613, 8.295, 20.624], [-0.079, 5.53, 20.62], [-2.845, 6.919, 20.632], [-0.856, 0.509, 20.823], [-3.629, 1.9, 20.826], [-6.391, 3.28, 20.825], [-4.3, 10.934, 21.97], [1.239, 8.165, 21.97], [-1.532, 9.547, 21.974], [-6.716, 6.097, 22.169], [-1.18, 3.327, 22.167], [-3.947, 4.718, 22.184], [1.804, 5.828, 22.086], [-0.968, 7.211, 22.096], [-3.74, 8.596, 22.1], [-0.474, 1.277, 23.116], [-3.242, 2.66, 23.119], [-6.015, 4.046, 23.117], [0.857, 3.94, 23.077], [-1.908, 5.32, 23.098], [-4.687, 6.71, 23.107], [-3.972, 11.611, 24.268], [1.58, 8.837, 24.265], [-1.195, 10.211, 24.27], [2.081, 6.394, 24.453], [-0.671, 7.769, 24.454], [-3.463, 9.169, 24.451], [-5.67, 8.266, 24.843], [-0.079, 5.467, 24.846], [-2.86, 6.874, 24.841], [-6.77, 6.057, 25.218], [-1.189, 3.273, 25.218], [-3.966, 4.654, 25.204], [-0.91, 0.42, 25.912], [-3.66, 1.803, 25.893], [-6.442, 3.203, 25.884]]}, "structure_relaxed_in_r2scan": {"lattice_angstrom": [[4.154, 8.308, 0.0], [-8.308, 4.154, 0.0], [5.218, 0.459, 44.129]], "species": ["Mo", "Mo", "Mo", "Mo", "Mo", "Mo", "P", "P", "P", "Mo", "Mo", "Mo", "P", "P", "P", "P", "P", "P", "Mo", "Mo", "Mo", "Mo", "Mo", "Mo", "As", "As", "As", "As", "Ga", "As", "As", "Ga", "Ga", "Ga", "Ga", "As", "As", "As", "As", "As", "In", "In", "In", "In", "In", "As", "As", "As", "As", "As", "Ga", "Ga", "Ga", "Ga", "Ga", "As", "As", "As", "As", "As", "In", "In", "In", "In", "In", "As", "As", "As", "As", "As", "Ga", "Ga", "Ga", "Ga", "Ga", "As", "As", "As", "As", "As", "In", "In", "In", "In", "In", "As", "As", "As", "As", "As", "Ga", "Ga", "Ga", "Ga", "Ga", "As", "As", "As", "As", "As", "In", "In", "In", "In", "In", "As", "As", "As", "As", "As", "Ga", "Ga", "Ga", "Ga", "As", "Ga", "As", "As", "As", "As", "P", "P", "P", "Mo", "Mo", "Mo", "Mo", "Mo", "P", "P", "Mo", "P", "P", "P", "P", "Mo", "Mo", "Mo", "Mo", "Mo", "Mo", "P", "P", "P", "Mo", "Mo", "Mo", "P", "P", "P", "Mo", "Mo", "Mo", "Mo", "Mo", "Mo", "Mo", "Mo", "Mo", "Mo", "Mo", "Mo", "P", "P", "P", "Mo", "Mo", "Mo", "P", "P", "P", "P", "P", "P", "Mo", "Mo", "Mo", "Mo", "Mo", "Mo", "P", "P", "P", "Mo", "Mo", "Mo", "P", "P", "P", "Mo", "Mo", "Mo", "Mo", "Mo", "Mo"], "cartesian_positions_angstrom": [[-1.29, 2.777, -17.387], [-6.764, 5.511, -17.35], [-4.039, 4.159, -17.292], [1.21, 4.237, -17.137], [-1.571, 5.655, -17.133], [-4.297, 7.01, -17.093], [1.836, 8.981, -17.107], [-3.677, 11.746, -17.049], [-0.936, 10.371, -17.036], [2.533, 6.887, -16.114], [-0.246, 8.282, -16.063], [-3.015, 9.647, -16.016], [0.101, 2.018, -15.619], [0.332, 5.98, -15.67], [-5.207, 8.724, -15.618], [-2.689, 3.381, -15.465], [-5.461, 4.755, -15.415], [-2.4, 7.38, -15.519], [-1.984, 1.16, -14.784], [-7.723, 3.919, -14.58], [-6.206, 6.85, -14.655], [-4.853, 2.561, -14.621], [-0.558, 4.067, -14.721], [-3.317, 5.478, -14.663], [2.501, 7.131, -13.668], [0.057, 8.764, -13.583], [-2.845, 10.028, -13.509], [-0.11, 1.998, -12.993], [1.411, 4.588, -12.891], [-4.631, 6.434, -12.707], [-1.245, 5.4, -12.619], [-4.4, 3.905, -12.254], [-4.037, 12.273, -11.815], [-3.784, 8.428, -11.668], [-0.143, 7.547, -11.547], [-2.36, 4.159, -10.727], [-6.04, 8.525, -10.552], [-6.179, 4.063, -10.46], [2.083, 8.191, -10.526], [-1.955, 8.261, -10.138], [-6.233, 6.294, -9.056], [-2.016, 2.077, -9.053], [-2.22, 6.026, -8.842], [-2.002, 10.45, -8.716], [2.074, 6.272, -8.776], [-4.02, 2.094, -7.272], [-4.261, 6.226, -7.268], [-4.142, 10.381, -7.23], [0.02, 2.094, -7.366], [-0.067, 6.203, -7.283], [-4.154, 4.154, -5.92], [-4.154, 8.308, -5.92], [0.0, 0.0, -5.92], [0.0, 4.154, -5.92], [0.0, 8.308, -5.92], [-6.231, 4.154, -4.557], [2.077, 4.154, -4.557], [2.077, 8.308, -4.557], [-2.077, 4.154, -4.557], [-2.077, 8.308, -4.557], [-2.077, 10.385, -2.96], [-6.231, 6.231, -2.96], [2.077, 6.231, -2.96], [-2.077, 2.077, -2.96], [-2.077, 6.231, -2.96], [-4.154, 2.077, -1.363], [-4.154, 6.231, -1.363], [-4.154, 10.385, -1.363], [0.0, 2.077, -1.363], [0.0, 6.231, -1.363], [-4.154, 4.154, 0.0], [-4.154, 8.308, 0.0], [0.0, 0.0, 0.0], [0.0, 4.154, 0.0], [0.0, 8.308, 0.0], [-6.231, 4.154, 1.363], [2.077, 4.154, 1.363], [2.077, 8.308, 1.363], [-2.077, 4.154, 1.363], [-2.077, 8.308, 1.363], [-2.077, 10.385, 2.96], [-6.231, 6.231, 2.96], [2.077, 6.231, 2.96], [-2.077, 2.077, 2.96], [-2.077, 6.231, 2.96], [-4.154, 2.077, 4.557], [-4.154, 6.231, 4.557], [-4.154, 10.385, 4.557], [0.0, 2.077, 4.557], [0.0, 6.231, 4.557], [-4.154, 4.154, 5.92], [-4.154, 8.308, 5.92], [0.0, 0.0, 5.92], [0.0, 4.154, 5.92], [0.0, 8.308, 5.92], [-6.268, 4.085, 7.275], [2.056, 4.211, 7.281], [2.116, 8.342, 7.307], [-2.055, 4.101, 7.302], [-2.067, 8.34, 7.257], [-6.419, 6.215, 8.753], [-1.893, 6.244, 8.788], [2.23, 6.282, 8.92], [-2.079, 10.35, 8.948], [-2.059, 2.06, 9.008], [-4.187, 6.125, 9.993], [0.143, 6.547, 10.458], [-0.031, 10.235, 10.576], [-4.095, 10.153, 10.634], [0.017, 2.355, 10.616], [-4.199, 4.192, 11.417], [-4.313, 7.892, 11.602], [0.26, 4.52, 11.74], [-0.47, 8.297, 12.131], [-2.127, 4.629, 12.65], [-4.033, 11.356, 12.83], [-0.4, 1.454, 12.966], [-2.525, 7.055, 13.036], [-5.918, 4.27, 13.098], [-6.125, 8.107, 13.158], [-0.297, 8.306, 14.558], [-3.338, 9.643, 14.537], [2.358, 6.872, 14.525], [-1.204, 3.277, 14.632], [-3.994, 4.731, 14.668], [-6.765, 6.13, 14.692], [-2.384, 7.616, 15.56], [-5.401, 8.98, 15.629], [-2.088, 1.475, 15.784], [-4.886, 2.898, 15.788], [0.318, 6.328, 15.784], [-7.661, 4.24, 15.835], [-4.694, 6.617, 15.845], [-1.88, 5.26, 15.878], [0.668, 3.901, 15.896], [-0.02, 9.118, 16.786], [-2.826, 10.419, 16.757], [2.739, 7.684, 16.797], [-2.855, 3.436, 17.082], [-5.652, 4.805, 17.128], [-0.108, 2.018, 17.161], [-4.887, 9.794, 17.97], [0.664, 7.048, 17.972], [-2.082, 8.426, 17.962], [1.174, 4.595, 18.213], [-1.598, 5.988, 18.208], [-4.343, 7.378, 18.177], [-6.51, 6.512, 18.571], [-1.0, 3.728, 18.575], [-3.752, 5.112, 18.559], [-7.749, 4.031, 18.925], [-2.212, 1.264, 18.922], [-4.978, 2.677, 18.905], [2.273, 6.794, 19.656], [-0.494, 8.182, 19.659], [-3.259, 9.56, 19.652], [0.185, 2.602, 20.31], [-2.585, 4.001, 20.317], [-5.344, 5.389, 20.315], [-5.611, 8.311, 20.629], [-0.079, 5.543, 20.632], [-2.852, 6.931, 20.635], [-0.86, 0.505, 20.809], [-3.644, 1.905, 20.803], [-6.386, 3.28, 20.806], [-4.298, 10.929, 21.993], [1.23, 8.167, 21.988], [-1.542, 9.547, 21.994], [-6.728, 6.082, 22.17], [-1.192, 3.319, 22.164], [-3.961, 4.703, 22.179], [1.8, 5.837, 22.114], [-0.97, 7.216, 22.12], [-3.745, 8.598, 22.124], [-0.485, 1.274, 23.132], [-3.249, 2.654, 23.136], [-6.022, 4.038, 23.135], [0.845, 3.926, 23.077], [-1.924, 5.308, 23.092], [-4.699, 6.692, 23.101], [-3.984, 11.598, 24.258], [1.568, 8.826, 24.256], [-1.202, 10.2, 24.267], [2.062, 6.366, 24.525], [-0.696, 7.748, 24.507], [-3.471, 9.146, 24.5], [-5.684, 8.224, 24.862], [-0.114, 5.436, 24.859], [-2.885, 6.835, 24.864], [-6.789, 6.03, 25.22], [-1.213, 3.249, 25.235], [-3.976, 4.628, 25.218], [-0.936, 0.379, 25.926], [-3.679, 1.759, 25.912], [-6.476, 3.154, 25.902]]}}, {"contact_face": "(100)", "contact_strains_percent": [-1.3, -3.3], "area_angstrom2": 86.3, "formula": "As48Ga25In20Mo51P34", "electron_barrier_eV": 0.04, "hole_barrier_eV": 0.47, "interface_energy_J_per_m2": 1.09, "k_mesh": [4, 4, 1], "largest_force_eV_per_angstrom": 0.087, "relaxation_settled": true, "thickest_mixed_layer_angstrom": 0.0, "contact_atoms": 85, "contact_atoms_over_3.6_angstrom_from_the_semiconductors": 51, "structure_from_the_learned_potential": {"lattice_angstrom": [[4.154, 8.308, 0.0], [-8.308, 4.154, 0.0], [4.778, 0.467, 41.38]], "species": ["Mo", "Mo", "Mo", "P", "P", "P", "P", "P", "P", "Mo", "Mo", "Mo", "Mo", "Mo", "Mo", "Mo", "Mo", "Mo", "P", "P", "P", "P", "As", "As", "As", "As", "Ga", "Ga", "Ga", "Ga", "Ga", "As", "As", "As", "As", "As", "In", "In", "In", "In", "In", "As", "As", "As", "As", "As", "Ga", "Ga", "Ga", "Ga", "Ga", "As", "As", "As", "As", "As", "In", "In", "In", "In", "In", "As", "As", "As", "As", "As", "Ga", "Ga", "Ga", "Ga", "Ga", "As", "As", "As", "As", "As", "In", "In", "In", "In", "In", "As", "As", "As", "As", "As", "Ga", "Ga", "Ga", "Ga", "Ga", "As", "As", "As", "As", "As", "In", "In", "In", "In", "In", "As", "As", "As", "As", "As", "Ga", "Ga", "Ga", "Ga", "Ga", "As", "As", "As", "As", "P", "P", "P", "Mo", "Mo", "Mo", "P", "P", "P", "Mo", "Mo", "Mo", "Mo", "Mo", "Mo", "Mo", "Mo", "Mo", "Mo", "Mo", "Mo", "P", "P", "P", "Mo", "Mo", "Mo", "P", "P", "P", "P", "P", "P", "Mo", "Mo", "Mo", "Mo", "Mo", "Mo", "P", "P", "P", "Mo", "Mo", "Mo", "P", "P", "P", "Mo", "Mo", "Mo", "Mo", "Mo", "Mo", "Mo", "Mo", "Mo", "Mo", "Mo", "Mo", "P", "P", "P"], "cartesian_positions_angstrom": [[-2.184, 8.107, -16.886], [-3.612, 5.298, -16.87], [-4.981, 2.556, -16.776], [-1.269, 5.883, -16.755], [-2.639, 3.108, -16.686], [0.159, 8.632, -16.62], [2.671, 5.588, -16.316], [-0.1, 0.107, -16.288], [1.316, 2.925, -16.309], [0.511, 5.002, -15.592], [-4.719, 7.607, -15.614], [-3.421, 10.39, -15.516], [-0.81, 2.22, -15.488], [-6.199, 4.942, -15.423], [1.978, 7.69, -15.372], [-2.131, 6.315, -14.623], [-0.754, 9.059, -14.486], [-3.444, 3.538, -14.484], [-5.733, 2.932, -14.221], [-3.083, 8.437, -14.031], [-1.122, 4.204, -13.94], [-2.58, 1.357, -13.884], [-4.433, 5.857, -13.656], [0.198, 6.706, -13.602], [-4.826, 10.778, -13.358], [0.554, 1.747, -13.339], [-4.233, 8.688, -11.953], [0.001, 3.766, -11.885], [-4.049, 4.004, -11.893], [-0.034, 8.471, -11.867], [-0.005, 0.001, -11.779], [2.059, 4.168, -10.582], [-2.135, 8.357, -10.508], [-6.163, 4.071, -10.518], [2.039, 8.402, -10.464], [-2.025, 4.13, -10.437], [-6.188, 6.21, -8.962], [2.036, 6.257, -8.933], [-2.075, 6.269, -8.902], [-2.075, 10.366, -8.839], [-2.086, 2.109, -8.795], [-4.168, 2.077, -7.245], [-4.154, 6.233, -7.306], [-4.191, 10.387, -7.308], [0.052, 2.074, -7.307], [-0.004, 6.235, -7.296], [-4.154, 4.154, -5.92], [-4.154, 8.308, -5.92], [0.0, 0.0, -5.92], [0.0, 4.154, -5.92], [0.0, 8.308, -5.92], [-6.231, 4.154, -4.557], [2.077, 4.154, -4.557], [2.077, 8.308, -4.557], [-2.077, 4.154, -4.557], [-2.077, 8.308, -4.557], [-2.077, 10.385, -2.96], [-6.231, 6.231, -2.96], [2.077, 6.231, -2.96], [-2.077, 2.077, -2.96], [-2.077, 6.231, -2.96], [-4.154, 2.077, -1.363], [-4.154, 6.231, -1.363], [-4.154, 10.385, -1.363], [0.0, 2.077, -1.363], [0.0, 6.231, -1.363], [-4.154, 4.154, 0.0], [-4.154, 8.308, 0.0], [0.0, 0.0, 0.0], [0.0, 4.154, 0.0], [0.0, 8.308, 0.0], [-6.231, 4.154, 1.363], [2.077, 4.154, 1.363], [2.077, 8.308, 1.363], [-2.077, 4.154, 1.363], [-2.077, 8.308, 1.363], [-2.077, 10.385, 2.96], [-6.231, 6.231, 2.96], [2.077, 6.231, 2.96], [-2.077, 2.077, 2.96], [-2.077, 6.231, 2.96], [-4.154, 2.077, 4.557], [-4.154, 6.231, 4.557], [-4.154, 10.385, 4.557], [0.0, 2.077, 4.557], [0.0, 6.231, 4.557], [-4.154, 4.154, 5.92], [-4.154, 8.308, 5.92], [0.0, 0.0, 5.92], [0.0, 4.154, 5.92], [0.0, 8.308, 5.92], [-6.225, 4.125, 7.294], [2.081, 4.249, 7.281], [2.074, 8.303, 7.282], [-2.081, 4.168, 7.335], [-2.078, 8.224, 7.263], [-6.166, 6.292, 8.771], [-2.079, 10.281, 8.827], [-2.125, 2.051, 8.889], [2.078, 6.302, 8.965], [-2.051, 6.229, 8.993], [0.06, 2.037, 10.355], [-0.052, 10.235, 10.496], [-4.098, 10.361, 10.514], [-4.211, 6.199, 10.54], [0.036, 6.325, 10.66], [-7.361, 4.195, 11.548], [-0.071, 4.07, 11.706], [-4.845, 3.976, 11.754], [-4.415, 8.276, 11.871], [-0.456, 8.375, 12.118], [-2.376, 4.471, 12.668], [1.69, 3.909, 13.589], [3.124, 6.549, 13.757], [0.398, 0.881, 13.797], [-3.56, 8.151, 14.068], [-4.998, 5.426, 14.255], [-2.115, 10.902, 14.443], [-4.005, 3.291, 14.567], [-1.274, 8.708, 14.591], [-2.697, 5.982, 14.719], [1.055, 9.326, 14.773], [-0.346, 6.537, 14.81], [-1.666, 3.758, 14.861], [1.643, 5.549, 15.518], [0.333, 2.765, 15.518], [3.022, 8.31, 15.549], [-5.125, 7.267, 15.732], [-3.775, 9.902, 15.743], [-6.496, 4.46, 15.83], [0.361, 7.93, 16.798], [-2.399, 2.387, 16.803], [-1.004, 5.139, 16.818], [-3.909, 4.873, 16.986], [-1.125, 10.398, 16.986], [-2.519, 7.638, 17.016], [-0.279, 1.329, 17.322], [1.114, 4.095, 17.323], [2.486, 6.857, 17.33], [-6.509, 6.175, 18.323], [-5.121, 8.942, 18.316], [-3.75, 11.712, 18.339], [-4.194, 6.743, 18.463], [-2.8, 9.52, 18.46], [-5.583, 3.967, 18.466], [-1.684, 3.756, 18.624], [-0.304, 6.534, 18.618], [1.084, 9.299, 18.615], [-2.314, 5.802, 19.501], [-0.927, 8.577, 19.507], [-3.697, 3.036, 19.491], [0.361, 4.472, 19.584], [1.745, 7.237, 19.589], [-1.024, 1.699, 19.585], [1.14, 2.346, 20.671], [2.527, 5.103, 20.678], [3.918, 7.89, 20.68], [-4.744, 7.006, 20.85], [-3.361, 9.794, 20.84], [-6.114, 4.254, 20.853], [-3.833, 4.832, 21.289], [-2.462, 7.596, 21.273], [-1.062, 10.387, 21.274], [-1.65, 3.759, 21.629], [-0.274, 6.486, 21.639], [1.13, 9.295, 21.617], [1.186, 4.042, 22.297], [2.567, 6.821, 22.286], [-0.17, 1.281, 22.301], [-2.991, 6.144, 23.236], [-1.595, 8.906, 23.178], [-4.365, 3.362, 23.24], [-5.789, 5.792, 23.368], [-4.418, 8.566, 23.302], [-3.004, 11.375, 23.326], [-0.9, 5.074, 23.51], [0.517, 7.854, 23.436], [-2.24, 2.325, 23.453]]}, "structure_relaxed_in_r2scan": {"lattice_angstrom": [[4.154, 8.308, 0.0], [-8.308, 4.154, 0.0], [4.773, 0.485, 41.392]], "species": ["Mo", "Mo", "Mo", "P", "P", "P", "P", "P", "P", "Mo", "Mo", "Mo", "Mo", "Mo", "Mo", "Mo", "Mo", "Mo", "P", "P", "P", "P", "As", "As", "As", "As", "Ga", "Ga", "Ga", "Ga", "Ga", "As", "As", "As", "As", "As", "In", "In", "In", "In", "In", "As", "As", "As", "As", "As", "Ga", "Ga", "Ga", "Ga", "Ga", "As", "As", "As", "As", "As", "In", "In", "In", "In", "In", "As", "As", "As", "As", "As", "Ga", "Ga", "Ga", "Ga", "Ga", "As", "As", "As", "As", "As", "In", "In", "In", "In", "In", "As", "As", "As", "As", "As", "Ga", "Ga", "Ga", "Ga", "Ga", "As", "As", "As", "As", "As", "In", "In", "In", "In", "In", "As", "As", "As", "As", "As", "Ga", "Ga", "Ga", "Ga", "Ga", "As", "As", "As", "As", "P", "P", "P", "Mo", "Mo", "Mo", "P", "P", "P", "Mo", "Mo", "Mo", "Mo", "Mo", "Mo", "Mo", "Mo", "Mo", "Mo", "Mo", "Mo", "P", "P", "P", "Mo", "Mo", "Mo", "P", "P", "P", "P", "P", "P", "Mo", "Mo", "Mo", "Mo", "Mo", "Mo", "P", "P", "P", "Mo", "Mo", "Mo", "P", "P", "P", "Mo", "Mo", "Mo", "Mo", "Mo", "Mo", "Mo", "Mo", "Mo", "Mo", "Mo", "Mo", "P", "P", "P"], "cartesian_positions_angstrom": [[-2.156, 8.141, -16.899], [-3.609, 5.251, -16.897], [-4.977, 2.561, -16.764], [-1.257, 5.883, -16.779], [-2.591, 3.102, -16.672], [0.194, 8.604, -16.593], [2.688, 5.552, -16.318], [-0.078, 0.105, -16.306], [1.365, 2.938, -16.33], [0.526, 4.996, -15.638], [-4.657, 7.583, -15.639], [-3.409, 10.369, -15.496], [-0.762, 2.22, -15.496], [-6.168, 4.945, -15.452], [2.032, 7.676, -15.385], [-2.143, 6.308, -14.664], [-0.689, 9.028, -14.469], [-3.447, 3.583, -14.489], [-5.694, 2.915, -14.298], [-3.049, 8.42, -14.022], [-1.115, 4.226, -13.93], [-2.518, 1.365, -13.813], [-4.469, 5.912, -13.658], [0.178, 6.64, -13.602], [-4.846, 10.77, -13.349], [0.632, 1.784, -13.353], [-4.213, 8.662, -11.948], [0.038, 3.841, -11.899], [-3.962, 3.974, -11.885], [-0.123, 8.532, -11.873], [0.002, 0.027, -11.829], [2.078, 4.168, -10.555], [-2.174, 8.343, -10.457], [-6.138, 4.073, -10.553], [2.016, 8.381, -10.511], [-1.978, 4.121, -10.409], [-6.194, 6.19, -8.966], [2.042, 6.273, -8.934], [-2.08, 6.252, -8.866], [-2.075, 10.391, -8.838], [-2.085, 2.06, -8.807], [-4.165, 2.076, -7.244], [-4.168, 6.227, -7.291], [-4.189, 10.393, -7.298], [0.048, 2.068, -7.302], [0.004, 6.237, -7.284], [-4.154, 4.154, -5.92], [-4.154, 8.308, -5.92], [0.0, 0.0, -5.92], [0.0, 4.154, -5.92], [0.0, 8.308, -5.92], [-6.231, 4.154, -4.557], [2.077, 4.154, -4.557], [2.077, 8.308, -4.557], [-2.077, 4.154, -4.557], [-2.077, 8.308, -4.557], [-2.077, 10.385, -2.96], [-6.231, 6.231, -2.96], [2.077, 6.231, -2.96], [-2.077, 2.077, -2.96], [-2.077, 6.231, -2.96], [-4.154, 2.077, -1.363], [-4.154, 6.231, -1.363], [-4.154, 10.385, -1.363], [0.0, 2.077, -1.363], [0.0, 6.231, -1.363], [-4.154, 4.154, 0.0], [-4.154, 8.308, 0.0], [0.0, 0.0, 0.0], [0.0, 4.154, 0.0], [0.0, 8.308, 0.0], [-6.231, 4.154, 1.363], [2.077, 4.154, 1.363], [2.077, 8.308, 1.363], [-2.077, 4.154, 1.363], [-2.077, 8.308, 1.363], [-2.077, 10.385, 2.96], [-6.231, 6.231, 2.96], [2.077, 6.231, 2.96], [-2.077, 2.077, 2.96], [-2.077, 6.231, 2.96], [-4.154, 2.077, 4.557], [-4.154, 6.231, 4.557], [-4.154, 10.385, 4.557], [0.0, 2.077, 4.557], [0.0, 6.231, 4.557], [-4.154, 4.154, 5.92], [-4.154, 8.308, 5.92], [0.0, 0.0, 5.92], [0.0, 4.154, 5.92], [0.0, 8.308, 5.92], [-6.226, 4.129, 7.291], [2.08, 4.234, 7.268], [2.072, 8.312, 7.276], [-2.079, 4.155, 7.319], [-2.076, 8.221, 7.257], [-6.184, 6.291, 8.787], [-2.058, 10.279, 8.822], [-2.134, 2.053, 8.897], [2.055, 6.289, 8.934], [-2.053, 6.212, 8.972], [0.041, 2.037, 10.368], [-0.05, 10.257, 10.508], [-4.117, 10.355, 10.46], [-4.203, 6.165, 10.539], [0.026, 6.336, 10.636], [-7.384, 4.164, 11.525], [-0.098, 4.099, 11.69], [-4.899, 3.976, 11.819], [-4.31, 8.276, 11.804], [-0.544, 8.384, 12.112], [-2.375, 4.53, 12.66], [1.662, 3.857, 13.627], [3.11, 6.583, 13.711], [0.403, 0.962, 13.783], [-3.62, 8.176, 14.059], [-5.085, 5.503, 14.096], [-2.151, 10.958, 14.462], [-4.062, 3.378, 14.566], [-1.342, 8.741, 14.597], [-2.769, 6.023, 14.701], [1.031, 9.364, 14.762], [-0.372, 6.571, 14.787], [-1.706, 3.782, 14.843], [1.629, 5.575, 15.503], [0.289, 2.796, 15.531], [3.012, 8.346, 15.532], [-5.163, 7.273, 15.783], [-3.845, 9.924, 15.74], [-6.505, 4.556, 15.846], [0.371, 7.943, 16.763], [-2.396, 2.398, 16.785], [-1.0, 5.158, 16.786], [-3.924, 4.908, 16.927], [-1.146, 10.432, 16.879], [-2.529, 7.691, 16.95], [-0.284, 1.334, 17.314], [1.12, 4.121, 17.321], [2.498, 6.885, 17.304], [-6.506, 6.184, 18.328], [-5.109, 8.975, 18.32], [-3.736, 11.731, 18.364], [-4.184, 6.766, 18.446], [-2.77, 9.539, 18.446], [-5.56, 3.974, 18.435], [-1.686, 3.777, 18.596], [-0.296, 6.557, 18.593], [1.085, 9.312, 18.588], [-2.297, 5.819, 19.501], [-0.903, 8.586, 19.535], [-3.681, 3.044, 19.51], [0.352, 4.492, 19.586], [1.747, 7.257, 19.586], [-1.035, 1.727, 19.586], [1.133, 2.367, 20.635], [2.522, 5.128, 20.662], [3.922, 7.917, 20.667], [-4.742, 7.014, 20.841], [-3.356, 9.81, 20.832], [-6.104, 4.279, 20.853], [-3.812, 4.842, 21.277], [-2.458, 7.602, 21.259], [-1.047, 10.413, 21.26], [-1.641, 3.768, 21.644], [-0.275, 6.497, 21.626], [1.145, 9.315, 21.613], [1.237, 4.026, 22.299], [2.617, 6.826, 22.293], [-0.129, 1.295, 22.299], [-2.987, 6.159, 23.219], [-1.569, 8.916, 23.148], [-4.364, 3.381, 23.23], [-5.801, 5.816, 23.379], [-4.43, 8.586, 23.292], [-3.018, 11.413, 23.316], [-0.905, 5.102, 23.497], [0.535, 7.86, 23.417], [-2.256, 2.348, 23.465]]}}], "notes_on_the_results": {"notes": ["in cells 1, 2 and 3 the two interfaces together are rich in the semiconductor's anions, as the search could choose among a face's endings and add atoms; a real contact with fewer to draw on could have another barrier", "the chemical potentials given are in the middle of the range that the two crystals allow; the search could add or remove atoms at those, as if from a reservoir, and the interface energy includes what that gained; had the two crystals been their only source, with pure elements left over, the same cells would give about 1.5 J/m², or less if those elements reacted in turn", "at electron barriers under 0.17 eV the Fermi level is inside r²SCAN's own conduction band, whose electrons may hold the barrier up", "the calculated gap is 0.2 to 0.4 eV narrower than the measured one"]}, "run_times": ["structure search with the learned potential PET-MAD, 6 runs (174 to 213 atoms): 687 to 1,560 s each on 16 vCPUs (AMD EPYC).", "r²SCAN relaxation in our DFT code, 3 runs (174 to 195 atoms): 514 to 880 s each on 16 vCPUs (AMD EPYC, Intel Xeon).", "r²SCAN single point in our DFT code (174 atoms): 827 s on 60 vCPUs (AMD EPYC).", "r²SCAN relaxation in our DFT code (213 atoms): 441 s on 60 vCPUs (AMD EPYC).", "r²SCAN single point in our DFT code, 3 runs (178 to 213 atoms): 192 to 466 s each on 60 vCPUs (AMD EPYC)."]}